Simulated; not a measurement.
{"formula": "Ag2NbO2(PO4)", "space_group": "C2/m", "property": "relaxed structure and formation energy", "method": {"name": "r²SCAN", "program": "dft", "known_error": "On oxides and halides in our tests, it missed measured formation enthalpies by 0.07 eV per atom and volumes by 1% on average. Its competing phases and elements may have used any of our builds. Put on one zero, their energies agreed within 0.13 meV per atom in nine of ten, but about one magnetic run in fifty ended in another state."}, "notes": ["The hull is built from a list of measured and predicted phases of these elements, in the same method. Most of those were relaxed by a learned potential and then loosely by DFT, which in a few left the potential's cell as it was.", "In our tests the cohesive energies of 22 transition metals missed by 0.4 eV per atom on average, and a compound carries its elements' errors in proportion.", "A label such as O1 counts that element's sites, in the structure's order.", "The formation energy is relative to fcc Ag, bcc Nb, black P (measured enthalpies usually start from red P or else from white P, which lies higher) and O₂ molecules.", "Our list of phases has no other structure of this formula, so none was compared.", "r²SCAN puts Cu's and Ag's filled d levels too high, so such a compound's gap is typically 0.8 to 1.5 eV too narrow, and can close."], "values": {"formation_energy_eV_per_atom": -1.937, "energy_above_hull_meV_per_atom": 26, "cohesive_energy_eV_per_atom": 5.2, "band_gap_eV": 2.78, "gap_is_direct": false, "least_direct_gap_eV": 2.86, "density_g_per_cm3": 5.43, "volume_Å3_per_atom": 13.33, "magnetic_order": "none", "dimensions_of_bonding": 3, "is_polar": false, "nearest_neighbours_Å": {"P–O": 1.52, "Nb–O": 1.78, "Ag–O": 2.27}, "neighbours": {"Ag": "6 O at 2.27 to 2.77 Å and 2 Ag at 3.19 and 3.21 Å", "Nb": "6 O at 1.78 to 2.27 Å [NbO₆ octahedron, uneven bonds, angles 75 to 105°]", "P": "4 O (1 at 1.52, 2 at 1.54 and 1 at 1.55 Å)", "O1": "1 P at 1.52 Å and 2 Ag at 2.27 Å", "O2": "1 P at 1.55 Å, 1 Nb at 2.17 Å (P–O–Nb 128°) and 2 Ag at 2.50 Å", "O3": "1 Nb at 1.78 Å and 4 Ag (2 at 2.61 and 2 at 2.77 Å)", "O4": "2 Nb at 1.85 and 2.27 Å and 2 Ag at 2.47 Å", "O5": "1 P at 1.54 Å, 1 Nb at 2.05 Å (P–O–Nb 135°) and 1 Ag at 2.67 Å"}, "shortest_distances_of_other_pairs_Å": {"Nb–Nb": 3.2, "Ag–Nb": 3.46}, "lowest_mixture_of_other_formulas": [{"formula": "Ag3PO4", "space_group": "C2/c", "share_of_atoms": 0.533, "formation_energy_eV_per_atom": -1.234, "structure_is_by_analogy": true}, {"formula": "Nb9O21(PO4)", "space_group": "I-4", "share_of_atoms": 0.292, "formation_energy_eV_per_atom": -2.857, "structure_is_from": "the Materials Project"}, {"formula": "NbO(PO4)", "space_group": "P2_1/c", "share_of_atoms": 0.175, "formation_energy_eV_per_atom": -2.694, "structure_is_from": "the Materials Project"}], "energy_above_that_mixture_meV_per_atom": 26}, "structure": {"cell": {"a": 12.91, "b": 6.504, "c": 6.356, "beta": 87.28}, "sites": [["Ag", "8j", 0.1365, 0.2451, 0.1145], ["Nb", "4i", 0.387, 0, 0.408], ["P", "4i", 0.1512, 0, 0.6567], ["O", "4i", 0.0993, 0, 0.8761], ["O", "4i", 0.2709, 0, 0.6669], ["O", "4i", 0.3067, 0, 0.1871], ["O", "4i", 0.4782, 0, 0.705], ["O", "8j", 0.119, 0.1912, 0.5318]], "relaxed_in": "r²SCAN", "before_relaxation": {"source": "a calculated one from the Open Quantum Materials Database", "space_group": "C2/m", "cell": {"a": 12.45, "b": 6.475, "c": 6.309, "beta": 90.46}, "sites": [["Ag", "8j", 0.122, 0.2459, 0.1031], ["Nb", "4i", 0.3798, 0, 0.412], ["P", "4i", 0.1475, 0, 0.6493], ["O", "4i", 0.0855, 0, 0.857], ["O", "4i", 0.271, 0, 0.6847], ["O", "4i", 0.2871, 0, 0.1899], ["O", "4i", 0.4847, 0, 0.7154], ["O", "8j", 0.1181, 0.1921, 0.5152]]}}, "notes_on_the_results": {"notes": ["DFT reaches this structure both by itself and after a learned potential has taken the relaxation's first steps. No distortion of lower symmetry was looked for, except any that an order of spins or orbitals brings, so the crystal may be unstable against one.", "Through its 6 O, Ag shares faces with 1 Ag and 1 Nb, edges with 2 Ag, and corners with 2 Ag (Ag–O–Ag 116°), 3 Nb and 3 P. Through its 6 O, Nb shares faces with 2 Ag, an edge with 1 Nb, and corners with 6 Ag and 3 P. Through its 4 O, P shares corners with 6 Ag and 3 Nb.", "The Ag₃PO₄ in the mixture lies 12 meV per atom below a measured form, which is in space group P-43n (COD 1007043).", "No moments survive from a start with parallel spins.", "The band gap is indirect, from the zone-boundary point k = (1, 0, 0) to Γ. The least direct gap lies at Γ. Here k is in the reciprocal axes of the conventional cell."]}, "run_times": {"relaxation_and_ground_state": ["The learned potential PET-MAD, first guess at the structure, which DFT may not use (20 atoms): 11 s on 4 vCPUs (Intel Xeon).", "r²SCAN single point, 2 runs (20 atoms, 36 k-points, spin-polarised): 22 to 23 s each on 4 vCPUs (AMD EPYC).", "r²SCAN single point (20 atoms, 144 k-points): 15 s on 16 vCPUs (AMD EPYC).", "r²SCAN relaxation, 2 runs (20 atoms): 16 s (30 k-points, 11 steps) and 19 s (36 k-points, 12 steps) on 16 vCPUs (AMD EPYC).", "r²SCAN single point with band energies, 2 runs (20 atoms, 36 k-points): 9 s (bands at 42 k-points) and 13 s (bands at 104 k-points) on 16 vCPUs (AMD EPYC).", "Together these used 23 vCPU-minutes."]}}